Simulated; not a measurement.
{"about": "The threshold displacement energy is the least kinetic energy that one atom of a crystal has to be given for a defect to be left behind. It decides which ions and electrons damage the crystal in plasma etching, ion implantation and electron microscopy, and it depends strongly on the direction of the kick.", "case": "N, bonded to 3 Si, in Si2N2O (sinoite structure), kicked in one direction (random direction 6, along [0.71 −0.33 1], 32° from pointing at a bonded neighbour)", "series": ["Displacing N, bonded to 3 Si, in Si2N2O (sinoite structure), as the kick's direction (indexed in axes of about 8.9, 5.5 and 4.8 Å) changes", "Displacing an atom X, bonded to 3 A, in crystals A2X2Z of the sinoite structure, with the kick's direction fixed (random direction 6, along [0.71 −0.33 1], 32° from pointing at a bonded neighbour), as the crystal changes"], "method": "Born–Oppenheimer molecular dynamics in r²SCAN, in VASP (plane waves to 400 eV, the PAW files Si_GW, N_GW_new, O_GW_new, the Γ point alone, no spin, and Gaussian smearing of 0.1 eV), in a cell of 200 atoms at the lattice constants of r²SCAN. One atom of the relaxed crystal is given the kick, and our own velocity Verlet integrator moves the atoms on VASP's forces. Friction on the half of the atoms that lie farthest from the kick stands in for the rest of the crystal. A trajectory ends once every atom is back on a site of its own element, though not necessarily its first one, or once the damage has stopped changing. What is left is then relaxed, and counts as damage if an atom is still out of place and the cell lies over 0.5 eV above the perfect one. The kick is raised in strides of 20%, or more while no atom gets far, and the first stride that leaves damage is halved. Where an atom first went over 1.8 bonds and came back, at under two thirds of the threshold, the kicks 9.5% on either side are tried too.", "limits": "The nuclei are classical and start at rest, with no thermal or zero-point motion, which would blur the threshold. The electrons stay in their lowest state without spin, so excited states and doping play no part. The cell as a whole is neutral, though a vacancy and an interstitial in it can take opposite charges. Damage counts as lasting if it's still there at the end, however small the barrier to its healing, so much of it may not survive at room temperature. A stronger kick doesn't always leave more damage, and a narrow window of damage can be missed between the kicks that were tried, or below them.", "tests_of_the_method": "The cell's size, the friction and the rules for ending a trajectory were tested without DFT, on 180 thresholds in eight classical models of Si, diamond, SiC, GaN, CdTe, quartz and MgO, against longer runs in cells of about 4,000 atoms with no friction, and with the damage relaxed in both. Of the thresholds for any damage, 60% were the same and 86% within 20%, but 8% differed by over a factor of 1.5, and those for a vacancy and an interstitial did about as well. In the same models a search in steps of 9.5% found a lower window of damage in a tenth of the cases, a median 30% lower. The PAW files' errors at short range are from two free atoms' energy in r²SCAN, in VASP at 400 eV, less that with all electrons, in PySCF. Of 24 relaxed vacancy–interstitial pairs that were drawn at random (in Al2O3, AlN, GaAs, Ge, MgO, Si3N4, SiC, SiGe, SiO2), and run for 0.5 ps at about 250 K, 24 lasted. ", "lab_check": "In oxides this method missed its check against measurements. It sets r²SCAN's least threshold for a vacancy and an interstitial, over 10 to 16 directions, against one study's least threshold for each atom, as measured by irradiation with electrons: Al in Al2O3, 16.4 against 18 eV (−9%, Radiation Effects 74, 181 (1983)); O in Al2O3, 21.6 against 76 eV (−72%, Radiation Effects 74, 181 (1983)); O in MgO, 19.7 against 49 eV (−60%, J. Chem. Phys. 90, 807 (1989)). Other measurements for O in Al2O3 run from 40 to 90 eV. The median error is 60%, against a pass mark of 25%. Of the 3 pairs whose measured values differ by a factor of 1.5 or more, 3 are in the right order, against a mark of 80%, and the error in their log ratios is 81% of those ratios' size, against a mark of 50%. That is 3 of the 6 atoms that were planned, and the rest were left out for their cost and their little use in chips. Our damage may be among any element and has to last only a picosecond or less, whereas a measurement is put down to one element, and sees only defects that last far longer. The cause of the miss isn't known. These lowest pairs were each run for 0.5 ps at about 280 K and at 890 K. That of O in Al2O3 healed in one of its two runs, but the next lowest, at 23.7 eV, lasted, as did the other two.", "crystal_in_r²SCAN": {"name": "Si2N2O (sinoite structure)", "axes_in_which_directions_are_indexed_Å": {"a": [8.882, 0.0, 0.0], "b": [0.0, 5.493, 0.0], "c": [0.0, 0.0, 4.853]}, "volume_per_atom_Å³": 11.84, "masses_Da": {"Si": 28.08, "N": 14.01, "O": 16.0}, "shortest_distance_between_the_supercell's_images_Å": 14.3, "the_struck_atom's_bonds_Å": {"Si": [1.72, 1.72, 1.73]}, "the_struck_atom's_Bader_charge": -2.3, "mean_Bader_charges": {"Si": 3.12, "N": -2.3, "O": -1.63}}, "direction": {"name": "random direction 6, along [0.71 −0.33 1], 32° from pointing at a bonded neighbour", "unit_vector": [0.772, -0.224, 0.595], "atoms_near_its_line": [{"element": "Si", "ahead_Å": 1.45, "aside_Å": 0.93}, {"element": "O", "ahead_Å": 2.43, "aside_Å": 1.19}]}, "threshold_displacement_energy_in_r²SCAN": {"for_any_lasting_damage": {"eV": 28.4, "between_eV": [27.1, 29.7]}, "for_a_vacancy_and_an_interstitial": {"eV": 28.4, "between_eV": [27.1, 29.7]}, "about": "Each is the middle of the two kicks that it lies between. The second needs an empty site: one that is left over when as many sites as possible are each given an atom of their own, within 0.8 of their shortest bond, or 0.65 for an atom of another element that has a nearer site. In this open network, an atom with up to four neighbours also fills its first site while it keeps half of them, and has no bond to its own element. And a left-over site with up to four neighbours counts as empty only if the changes in all the atoms' coordination numbers, taken without sign and with 2 more for each bond between anions, add up to more than its own number of neighbours. Otherwise the network is taken to have only switched bonds. The second is usually sought up to three times the first, or 153 eV. The first also counts switched bonds and swapped atoms, if they cost over 0.5 eV. Either counts damage among any of the crystal's elements, and not only the struck one."}, "kicks_tried_in_r²SCAN": [{"kick_eV": 11.9, "outcome": "no damage: the crystal healed", "farthest_move_of_the_struck_atom_Å": 1.19, "most_kinetic_energy_of_another_atom_eV": 2.5, "fs": 66, "steps": 39, "drift_in_energy_as_percent_of_the_kick": 1.8}, {"kick_eV": 14.3, "outcome": "no damage: the crystal healed", "farthest_move_of_the_struck_atom_Å": 1.45, "most_kinetic_energy_of_another_atom_eV": 2.9, "fs": 75, "steps": 45, "drift_in_energy_as_percent_of_the_kick": 0.9}, {"kick_eV": 17.2, "outcome": "no damage: the crystal healed", "farthest_move_of_the_struck_atom_Å": 1.86, "most_kinetic_energy_of_another_atom_eV": 3.5, "fs": 83, "steps": 50, "drift_in_energy_as_percent_of_the_kick": 1.0}, {"kick_eV": 20.6, "outcome": "no damage: the crystal healed", "farthest_move_of_the_struck_atom_Å": 3.16, "most_kinetic_energy_of_another_atom_eV": 4.1, "fs": 362, "steps": 141, "drift_in_energy_as_percent_of_the_kick": 0.6}, {"kick_eV": 24.8, "outcome": "no damage: the crystal healed", "farthest_move_of_the_struck_atom_Å": 3.91, "most_kinetic_energy_of_another_atom_eV": 4.7, "fs": 367, "steps": 148, "drift_in_energy_as_percent_of_the_kick": 0.5}, {"kick_eV": 27.1, "outcome": "no damage: the crystal healed", "farthest_move_of_the_struck_atom_Å": 4.72, "most_kinetic_energy_of_another_atom_eV": 5.1, "fs": 457, "steps": 174, "drift_in_energy_as_percent_of_the_kick": -0.3}, {"kick_eV": 29.7, "outcome": "damage (empty sites: 1 N; atoms between sites or sharing one: 1 O; atoms on another element's site: 1 N)", "farthest_move_of_the_struck_atom_Å": 6.18, "most_kinetic_energy_of_another_atom_eV": 5.4, "stored_energy_eV": 9.92, "fs": 381, "steps": 160, "drift_in_energy_as_percent_of_the_kick": 0.4}], "course_of_the_weakest_damaging_kick_in_r²SCAN": {"kick_eV": 29.7, "columns": ["fs", "the struck atom's distance from its site, Å", "its kinetic energy, eV", "the cell's potential energy, eV"], "rows": [[2.78, 0.54, 22.92, 6.62], [3.93, 0.73, 17.46, 11.4], [5.16, 0.9, 14.22, 12.73], [8.13, 1.24, 14.35, 9.32], [12.14, 1.67, 11.85, 12.56], [17.37, 2.22, 9.7, 14.81], [26.31, 3.08, 7.74, 16.78], [38.43, 4.14, 4.8, 20.0], [57.6, 5.15, 1.27, 21.16], [87.22, 5.98, 1.43, 19.09], [132.2, 5.83, 0.21, 18.71], [196.45, 5.34, 0.22, 17.05], [292.04, 5.18, 0.27, 14.83]], "highest_potential_energy": {"eV": 21.98, "as_percent_of_the_kick": 74, "fs": 49.8, "the_struck_atom's_distance_from_its_site_Å": 4.87}, "most_kinetic_energy_of_another_atom": {"element": "Si", "eV": 5.43, "fs": 8.1}, "closest_approaches_Å": {"N–N": 2.05, "N–O": 1.41, "N–Si": 1.23, "O–O": 2.31, "O–Si": 1.44, "Si–Si": 2.36}, "error_of_the_PAW_files_for_two_free_atoms_that_close_as_percent_of_the_kick": {"N–O": 0.1, "N–Si": 0.0, "O–Si": 0.3}}, "what_it_leaves_in_r²SCAN": {"kick_eV": 29.7, "the_struck_atom_ends": "on a site of O, 5.6 Å from its start", "empty_sites": [{"element": "N", "from_the_struck_atom's_site_Å": 0.0}], "atoms_out_of_place": 2, "those_atoms": [{"atom": "the struck N (number 4)", "moved_Å": 5.56, "nearest_site": "O", "from_that_site_Å": 0.38, "from_the_nearest_empty_site_or_its_periodic_image_Å": 5.56, "neighbours_Å": [["O", 1.54], ["Si", 1.67], ["Si", 1.68]]}, {"atom": "another O (number 169)", "moved_Å": 1.24, "nearest_site": "O", "from_that_site_Å": 1.24, "from_the_nearest_empty_site_or_its_periodic_image_Å": 5.19, "neighbours_Å": [["N", 1.54], ["Si", 1.87]]}], "atoms_that_took_a_like_atom's_site": 0, "stored_energy_eV": 9.92, "stored_as_percent_of_the_kick": 33}, "energies_by_method": {"about": "Single points in VASP, without spin, on the r²SCAN structures from the kick of 29.7 eV, each less the perfect cell's energy in the same method. They show how far the methods agree on the energies behind the threshold, and aren't thresholds themselves.", "potential_energy_of_its_highest_frame": {"r²SCAN": {"eV": 21.98}, "PBEsol": {"eV": 20.23, "percent_over_r²SCAN": -8.0}, "RPBE": {"eV": 20.48, "percent_over_r²SCAN": -6.9}, "HSE06": {"eV": 22.17, "percent_over_r²SCAN": 0.9}, "with_other_settings": {"r²SCAN on four k-points": {"eV": 21.98, "percent_over_r²SCAN": 0.0}}, "the_methods_agree_on_its_sign": true}, "energy_stored_in_the_relaxed_damage": {"r²SCAN": {"eV": 9.92}, "PBEsol": {"eV": 9.13, "percent_over_r²SCAN": -8.0}, "RPBE": {"eV": 9.1, "percent_over_r²SCAN": -8.3}, "HSE06": {"eV": 10.0, "percent_over_r²SCAN": 0.7}, "with_other_settings": {"r²SCAN on four k-points": {"eV": 9.93, "percent_over_r²SCAN": 0.0}}, "the_methods_agree_on_its_sign": true}, "spin": "In r²SCAN, a start from parallel moments on the atoms around the damage finds no lower state with spin."}, "projectiles_from_r²SCAN's_threshold_for_any_damage": {"about": "The least energy with which each could hand a free atom of this element 28.4 eV, in one head-on collision. These aren't a real ion's thresholds: it loses energy on its way in and pushes on several atoms at once, but in a compound can hand on more by way of another element's atom.", "ions_eV": {"H": 113.0, "He": 41.1, "B": 28.9, "F": 29.1, "Ar": 36.9, "As": 53.5, "Xe": 81.5}, "electron_keV": 157.0}, "structures": {"about": "Lengths are in Å, positions are Cartesian, and atoms are counted from 0.", "primitive_cell": {"symbols": ["Si", "Si", "Si", "Si", "N", "N", "N", "N", "O", "O"], "cell": [[4.4412, -2.7465, 0.0], [4.4412, 2.7465, 0.0], [0.0, 0.0, 4.8528]], "positions": [[1.5688, -0.8306, 0.0012], [7.3137, 0.8306, 2.4276], [7.3137, -0.8306, 0.0012], [1.5688, 0.8306, 2.4276], [1.9322, -0.6825, 1.6759], [6.9502, 0.6825, 4.1023], [6.9502, -0.6825, 1.6759], [1.9322, 0.6825, 4.1023], [4.4412, 1.5741, 4.5989], [4.4412, -1.5741, 2.1725]]}, "struck_atom_of_the_primitive_cell": 4, "supercell_in_primitive_vectors": [[2, 0, 2], [-2, -1, 1], [2, -2, -2]], "struck_atom_of_the_supercell": {"number": 4, "starts_at": [-6.95, -0.683, 6.529]}, "supercell_after_the_kick_of_29.7_eV": {"symbols": ["Si", "Si", "Si", "Si", "N", "N", "N", "N", "O", "O", "Si", "Si", "Si", "Si", "N", "N", "N", "N", "O", "O", "Si", "Si", "Si", "Si", "N", "N", "N", "N", "O", "O", "Si", "Si", "Si", "Si", "N", "N", "N", "N", "O", "O", "Si", "Si", "Si", "Si", "N", "N", "N", "N", "O", "O", "Si", "Si", "Si", "Si", "N", "N", "N", "N", "O", "O", "Si", "Si", "Si", "Si", "N", "N", "N", "N", "O", "O", "Si", "Si", "Si", "Si", "N", "N", "N", "N", "O", "O", "Si", "Si", "Si", "Si", "N", "N", "N", "N", "O", "O", "Si", "Si", "Si", "Si", "N", "N", "N", "N", "O", "O", "Si", "Si", "Si", "Si", "N", "N", "N", "N", "O", "O", "Si", "Si", "Si", "Si", "N", "N", "N", "N", "O", "O", "Si", "Si", "Si", "Si", "N", "N", "N", "N", "O", "O", "Si", "Si", "Si", "Si", "N", "N", "N", "N", "O", "O", "Si", "Si", "Si", "Si", "N", "N", "N", "N", "O", "O", "Si", "Si", "Si", "Si", "N", "N", "N", "N", "O", "O", "Si", "Si", "Si", "Si", "N", "N", "N", "N", "O", "O", "Si", "Si", "Si", "Si", "N", "N", "N", "N", "O", "O", "Si", "Si", "Si", "Si", "N", "N", "N", "N", "O", "O", "Si", "Si", "Si", "Si", "N", "N", "N", "N", "O", "O"], "cell": [[8.8825, -5.4931, 9.7056], [-13.3237, 2.7465, 4.8528], [0.0, -10.9861, -9.7056]], "positions": [[-7.23, -0.82, 4.91], [-1.57, 0.84, 7.27], [-1.57, -0.82, 4.84], [-7.29, 0.89, 7.3], [-4.36, 4.17, 7.29], [-1.93, 0.68, 8.95], [-1.94, -0.67, 6.52], [-6.92, 0.65, 8.93], [-4.42, 1.6, 9.44], [-4.47, -1.49, 7.0], [-7.33, -6.35, -0.03], [-1.58, -4.66, 2.43], [-1.53, -6.31, 0.02], [-7.32, -4.68, 2.4], [-6.96, -6.19, 1.66], [-1.94, -4.8, 4.11], [-1.92, -6.18, 1.69], [-6.97, -4.82, 4.09], [-4.45, -3.95, 4.6], [-4.44, -7.07, 2.15], [-2.87, -3.58, -0.01], [2.86, -1.94, 2.44], [2.91, -3.57, 0.04], [-2.87, -1.91, 2.42], [-2.51, -3.43, 1.67], [2.53, -2.05, 4.11], [2.46, -3.43, 1.69], [-2.52, -2.06, 4.1], [0.0, -1.21, 4.59], [-0.01, -4.33, 2.18], [-2.88, -3.57, 4.85], [2.87, -1.92, 7.28], [2.86, -3.58, 4.86], [-2.88, -1.89, 7.27], [-2.54, -3.41, 6.54], [2.52, -2.07, 8.96], [2.5, -3.43, 6.53], [-2.53, -2.05, 8.95], [0.0, -1.2, 9.43], [-0.01, -4.3, 7.03], [-2.87, -3.57, 9.71], [2.87, -1.92, 12.13], [2.89, -3.59, 9.7], [-2.86, -1.92, 12.13], [-2.48, -3.43, 11.38], [2.41, -2.11, 13.76], [2.54, -3.45, 11.38], [-2.51, -2.06, 13.81], [-0.02, -1.16, 14.26], [0.04, -4.3, 11.94], [1.59, -0.83, 0.01], [7.39, 0.88, 2.35], [7.4, -0.78, 0.01], [1.58, 0.84, 2.43], [1.99, -0.67, 1.68], [6.89, 0.65, 4.05], [7.01, -0.73, 1.68], [1.91, 0.69, 4.11], [4.42, 1.56, 4.59], [4.47, -1.75, 2.13], [-2.86, -9.04, -4.86], [2.87, -7.41, -2.43], [2.86, -9.06, -4.85], [-2.78, -7.38, -2.39], [-2.51, -8.91, -3.18], [2.53, -7.56, -0.75], [2.5, -8.92, -3.18], [-2.39, -7.58, -0.72], [0.05, -6.59, -0.25], [0.0, -9.8, -2.68], [-2.84, -9.06, 0.0], [2.87, -7.42, 2.44], [2.87, -9.08, 0.0], [-2.87, -7.41, 2.42], [-2.51, -8.93, 1.69], [2.49, -7.57, 4.11], [2.52, -8.93, 1.68], [-2.53, -7.55, 4.11], [-0.01, -6.67, 4.6], [0.01, -9.8, 2.18], [-2.89, -9.06, 4.85], [2.87, -7.43, 7.28], [2.87, -9.08, 4.86], [-2.88, -7.4, 7.28], [-2.54, -8.91, 6.53], [2.51, -7.56, 8.96], [2.5, -8.94, 6.54], [-2.5, -7.54, 8.96], [0.01, -6.66, 9.44], [-0.02, -9.74, 7.04], [1.58, -6.31, -4.86], [7.32, -4.66, -2.43], [7.31, -6.34, -4.86], [1.61, -4.65, -2.42], [1.93, -6.17, -3.17], [6.97, -4.81, -0.74], [6.95, -6.18, -3.17], [2.04, -4.81, -0.75], [4.51, -3.9, -0.02], [4.44, -7.06, -2.69], [1.62, -6.31, 0.01], [7.31, -4.65, 2.39], [7.31, -6.35, -0.02], [1.55, -4.68, 2.44], [1.95, -6.17, 1.69], [6.91, -4.81, 4.05], [6.92, -6.15, 1.65], [1.92, -4.81, 4.12], [4.43, -3.92, 4.59], [4.44, -7.05, 2.2], [1.56, -6.33, 4.86], [7.32, -4.67, 7.27], [7.31, -6.33, 4.83], [1.56, -4.67, 7.29], [1.92, -6.18, 6.54], [6.97, -4.82, 8.95], [6.94, -6.17, 6.5], [1.93, -4.81, 8.96], [4.45, -3.94, 9.42], [4.44, -7.09, 7.02], [1.58, -6.32, 9.71], [7.32, -4.66, 12.13], [7.33, -6.33, 9.71], [1.61, -4.67, 12.17], [1.93, -6.18, 11.4], [6.98, -4.8, 13.81], [6.95, -6.18, 11.38], [2.0, -4.82, 13.85], [4.48, -3.97, 14.21], [4.44, -7.06, 11.88], [6.0, -3.59, 4.85], [11.76, -1.91, 7.29], [11.76, -3.58, 4.85], [6.02, -1.92, 7.26], [6.38, -3.44, 6.52], [11.38, -2.05, 8.96], [11.4, -3.43, 6.53], [6.37, -2.07, 8.94], [8.87, -1.19, 9.43], [8.89, -4.34, 7.0], [1.56, -11.81, -4.85], [7.31, -10.16, -2.45], [7.34, -11.79, -4.88], [1.56, -10.15, -2.42], [1.93, -11.67, -3.17], [6.95, -10.31, -0.77], [6.96, -11.68, -3.2], [1.92, -10.3, -0.75], [4.44, -9.44, -0.27], [4.44, -12.57, -2.71], [1.57, -11.82, 0.0], [7.31, -10.15, 2.42], [7.31, -11.82, -0.02], [1.58, -10.16, 2.43], [1.93, -11.67, 1.66], [6.95, -10.31, 4.09], [6.94, -11.66, 1.66], [1.95, -10.32, 4.1], [4.44, -9.37, 4.59], [4.44, -12.55, 2.21], [1.55, -11.83, 4.86], [7.36, -10.15, 7.28], [7.35, -11.82, 4.84], [1.53, -10.17, 7.28], [1.79, -11.7, 6.56], [6.96, -10.3, 8.96], [7.08, -11.68, 6.52], [1.92, -10.31, 8.96], [4.44, -9.4, 9.45], [4.15, -12.53, 5.82], [6.0, -9.08, -0.02], [11.74, -7.39, 2.43], [11.74, -9.07, 0.0], [6.0, -7.42, 2.43], [6.37, -8.91, 1.66], [11.39, -7.54, 4.1], [11.38, -8.91, 1.68], [6.39, -7.57, 4.09], [8.88, -6.63, 4.59], [8.87, -9.78, 2.18], [6.01, -9.08, 4.85], [11.79, -7.4, 7.29], [11.77, -9.06, 4.85], [6.01, -7.42, 7.27], [6.4, -8.93, 6.52], [11.43, -7.56, 8.97], [11.43, -8.91, 6.53], [6.39, -7.56, 8.95], [8.9, -6.67, 9.48], [8.93, -9.75, 7.08], [6.02, -14.57, -0.01], [11.75, -12.88, 2.43], [11.75, -14.55, 0.0], [6.02, -12.9, 2.42], [6.38, -14.41, 1.66], [11.4, -13.04, 4.11], [11.4, -14.4, 1.68], [6.45, -13.06, 4.07], [8.91, -12.14, 4.53], [8.89, -15.34, 2.13]]}}, "run_times": ["r²SCAN relaxation of the crystal's own cell in VASP (10 atoms): 422 s on 16 vCPUs (Intel Xeon).", "r²SCAN relaxation in VASP (200 atoms): 617 s on 32 vCPUs (Intel Xeon).", "a leg of a r²SCAN trajectory in VASP, 16 runs (200 atoms): 331 to 3,734 s each on 32 vCPUs (AMD EPYC, Intel Xeon).", "r²SCAN relaxation after a trajectory, in VASP (200 atoms): 1,964 s on 32 vCPUs (AMD EPYC).", "single points in VASP (r²SCAN, PBEsol, RPBE), 3 runs (200 atoms): 197 to 349 s each on 32 vCPUs (AMD EPYC, Intel Xeon).", "single point in VASP (r²SCAN), 4 runs (200 atoms): 372 to 709 s each on 32 vCPUs (AMD EPYC, Intel Xeon).", "single points in VASP (r²SCAN, HSE06), 3 runs (200 atoms): 1,460 to 1,863 s each on 32 vCPUs (AMD EPYC).", "r²SCAN single point in VASP, with Bader's charges by critic2 (200 atoms): 233 s on 32 vCPUs (AMD EPYC)."]}